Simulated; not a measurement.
{"formula": "MnGeP2", "space_group": "I-42d", "property": "magnetic order and moments", "units": {"net spin moment": "μB per formula unit", "spin moment of Mn": "μB"}, "notes": ["An atom's calculated moment is the spin within a sphere whose radius is about 0.4 of its shortest bond. That isn't what is measured: in an ionic crystal it leaves out part of the ion's spin, a tenth in one test. So no difference from a measured moment is worked out.", "A ground state's magnetic order is among collinear orders.", "A ground state's net spin moment is of the spins alone.", "A ground state's spin moment of Mn is of the spin within an atomic sphere.", "A hybrid's magnetic order is among a few collinear orders from r²SCAN's search.", "The starting structure is a calculated one from the Alexandria database, with 8 atoms in the primitive cell.", "The ground states with a U are in PBE+U (U = 3.9 eV on Mn).", "Each ground state has the lowest of a few collinear magnetic orders, which needn't be the real crystal's.", "A method without structure_from relaxed the crystal itself. Its time sums all of its runs on this crystal, with any search of magnetic orders. A method with structure_from starts from that ground state, whose runs its time leaves out, and so does one with relaxed_again_from, which then relaxes the crystal by its own method. Runs on elements and free atoms, which many crystals share, are mostly left out too. Machines differ, so like runs' times can differ severalfold. K-points are counted before symmetry."], "caution": "Some of these results are doubtful; see the notes after them.", "calculated": {"the local density approximation": [{"method": "LDA", "program": "our DFT code", "values": {"magnetic order": "none", "net spin moment": 0.0, "spin moment of Mn": 0.0}, "vCPU_hours": 0.83, "longest_run": "Our DFT code, LDA relaxation (8 atoms, 245 k-points, spin-polarised, 9 steps): 39 s on 4 vCPUs (Intel Xeon)"}], "GGAs": [{"method": "AM05", "program": "VASP 6.6.1", "qualified_as": {"net spin moment": "in its own antiferromagnetic order"}, "values": {"magnetic order": "antiferromagnetic", "net spin moment": 0.0, "spin moment of Mn": 3.17}}, {"method": "BLYP", "program": "our DFT code", "qualified_as": {"net spin moment": "in its own antiferromagnetic order"}, "values": {"magnetic order": "antiferromagnetic", "net spin moment": 0.0, "spin moment of Mn": 3.53}, "vCPU_hours": 0.42, "longest_run": "Our DFT code, BLYP single point with band energies (8 atoms, 245 k-points, bands at 128 k-points, spin-polarised): 25 s on 16 vCPUs (AMD EPYC)"}, {"method": "PBE", "program": "VASP 6.6.1", "qualified_as": {"net spin moment": "in its own antiferromagnetic order"}, "values": {"magnetic order": "antiferromagnetic", "net spin moment": 0.0, "spin moment of Mn": 3.43}}, {"method": "PBE", "program": "our DFT code", "qualified_as": {"net spin moment": "in its own antiferromagnetic order"}, "values": {"magnetic order": "antiferromagnetic", "net spin moment": 0.0, "spin moment of Mn": 3.43}, "vCPU_hours": 0.68, "longest_run": "Our DFT code, PBE relaxation (8 atoms, 245 k-points, spin-polarised, 8 steps): 28 s on 4 vCPUs (Intel Xeon)"}, {"method": "PBEsol", "program": "our DFT code", "qualified_as": {"net spin moment": "in its own antiferromagnetic order"}, "values": {"magnetic order": "antiferromagnetic", "net spin moment": 0.0, "spin moment of Mn": 3.13}, "vCPU_hours": 0.78, "longest_run": "Our DFT code, PBEsol single point (8 atoms, 600 k-points, spin-polarised): 24 s on 4 vCPUs (AMD EPYC)"}, {"method": "PBEsol", "program": "VASP 6.6.1", "qualified_as": {"net spin moment": "in its own antiferromagnetic order"}, "values": {"magnetic order": "antiferromagnetic", "net spin moment": 0.0, "spin moment of Mn": 3.14}}, {"method": "revPBE", "program": "our DFT code", "qualified_as": {"net spin moment": "in its own antiferromagnetic order"}, "values": {"magnetic order": "antiferromagnetic", "net spin moment": 0.0, "spin moment of Mn": 3.6}, "vCPU_hours": 0.56, "longest_run": "Our DFT code, revPBE single point (16 atoms, 128 k-points, spin-polarised, light settings): 30 s on 16 vCPUs (Intel Xeon)"}, {"method": "RPBE", "program": "our DFT code", "qualified_as": {"net spin moment": "in its own antiferromagnetic order"}, "values": {"magnetic order": "antiferromagnetic", "net spin moment": 0.0, "spin moment of Mn": 3.65}, "vCPU_hours": 0.58, "longest_run": "Our DFT code, RPBE relaxation (16 atoms, 128 k-points, spin-polarised, 6 steps): 42 s on 16 vCPUs (AMD EPYC)"}], "GGAs with dispersion forces": [{"method": "BEEF-vdW", "program": "VASP 6.6.1", "qualified_as": {"net spin moment": "in its own antiferromagnetic order"}, "values": {"magnetic order": "antiferromagnetic", "net spin moment": 0.0, "spin moment of Mn": 3.71}}, {"method": "optB86b-vdW", "program": "VASP 6.6.1", "qualified_as": {"net spin moment": "in its own antiferromagnetic order"}, "values": {"magnetic order": "antiferromagnetic", "net spin moment": 0.0, "spin moment of Mn": 3.36}}, {"method": "optB88-vdW", "program": "VASP 6.6.1", "qualified_as": {"net spin moment": "in its own antiferromagnetic order"}, "values": {"magnetic order": "antiferromagnetic", "net spin moment": 0.0, "spin moment of Mn": 3.41}}, {"method": "PBE+D3", "program": "our DFT code", "qualified_as": {"net spin moment": "in its own antiferromagnetic order"}, "caution": "Some of these results are doubtful; see the notes after them.", "values": {"magnetic order": "antiferromagnetic", "net spin moment": 0.0, "spin moment of Mn": 3.23}, "vCPU_hours": 0.78, "longest_run": "Our DFT code, PBE+D3 relaxation (8 atoms, 245 k-points, spin-polarised, 7 steps): 24 s on 4 vCPUs (Intel Xeon)"}, {"method": "rev-vdW-DF2", "program": "VASP 6.6.1", "qualified_as": {"net spin moment": "in its own antiferromagnetic order"}, "values": {"magnetic order": "antiferromagnetic", "net spin moment": 0.0, "spin moment of Mn": 3.33}}, {"method": "revPBE+D3", "program": "our DFT code", "qualified_as": {"net spin moment": "in its own antiferromagnetic order"}, "caution": "Some of these results are doubtful; see the notes after them.", "values": {"magnetic order": "antiferromagnetic", "net spin moment": 0.0, "spin moment of Mn": 3.23}, "vCPU_hours": 0.97, "longest_run": "Our DFT code, revPBE+D3 single point (16 atoms, 128 k-points, spin-polarised, light settings): 30 s on 16 vCPUs (Intel Xeon)"}, {"method": "rVV10", "program": "VASP 6.6.1", "qualified_as": {"net spin moment": "in its own antiferromagnetic order"}, "values": {"magnetic order": "antiferromagnetic", "net spin moment": 0.0, "spin moment of Mn": 3.33}}, {"method": "vdW-DF-cx", "program": "VASP 6.6.1", "qualified_as": {"net spin moment": "in its own antiferromagnetic order"}, "values": {"magnetic order": "antiferromagnetic", "net spin moment": 0.0, "spin moment of Mn": 3.31}}, {"method": "vdW-DF2", "program": "VASP 6.6.1", "qualified_as": {"net spin moment": "in its own antiferromagnetic order"}, "values": {"magnetic order": "antiferromagnetic", "net spin moment": 0.0, "spin moment of Mn": 3.56}}, {"method": "vdW-DF3-opt2", "program": "VASP 6.6.1", "qualified_as": {"net spin moment": "in its own antiferromagnetic order"}, "values": {"magnetic order": "antiferromagnetic", "net spin moment": 0.0, "spin moment of Mn": 3.29}}], "meta-GGAs": [{"method": "LAK", "program": "VASP 6.6.1", "qualified_as": {"net spin moment": "in its own antiferromagnetic order"}, "values": {"magnetic order": "antiferromagnetic", "net spin moment": 0.0, "spin moment of Mn": 4.11}}, {"method": "MS2", "program": "VASP 6.6.1", "qualified_as": {"net spin moment": "in its own antiferromagnetic order"}, "values": {"magnetic order": "antiferromagnetic", "net spin moment": 0.0, "spin moment of Mn": 3.83}}, {"method": "OFR2", "program": "VASP 6.6.1", "qualified_as": {"net spin moment": "in its own antiferromagnetic order"}, "values": {"magnetic order": "antiferromagnetic", "net spin moment": 0.0, "spin moment of Mn": 3.56}}, {"method": "revTPSS", "program": "VASP 6.6.1", "qualified_as": {"net spin moment": "in its own antiferromagnetic order"}, "values": {"magnetic order": "antiferromagnetic", "net spin moment": 0.0, "spin moment of Mn": 3.58}}, {"method": "r²SCAN", "program": "our DFT code", "qualified_as": {"net spin moment": "in its own antiferromagnetic order"}, "values": {"magnetic order": "antiferromagnetic", "net spin moment": 0.0, "spin moment of Mn": 3.91}, "vCPU_hours": 0.49, "longest_run": "Our DFT code, r²SCAN single point (16 atoms, 128 k-points, spin-polarised, light settings): 25 s on 16 vCPUs (Intel Xeon)"}, {"method": "r²SCAN", "program": "VASP 6.6.1", "qualified_as": {"net spin moment": "in its own antiferromagnetic order"}, "values": {"magnetic order": "antiferromagnetic", "net spin moment": 0.0, "spin moment of Mn": 3.92}}, {"method": "r²SCAN", "program": "ABINIT 10.8.3", "qualified_as": {"net spin moment": "in its own antiferromagnetic order"}, "values": {"magnetic order": "antiferromagnetic", "net spin moment": 0.0, "spin moment of Mn": 3.92}}, {"method": "r²SCAN+D3", "program": "our DFT code", "qualified_as": {"net spin moment": "in its own antiferromagnetic order"}, "caution": "Some of these results are doubtful; see the notes after them.", "values": {"magnetic order": "antiferromagnetic", "net spin moment": 0.0, "spin moment of Mn": 3.86}, "vCPU_hours": 0.7, "longest_run": "Our DFT code, r²SCAN+D3 single point (8 atoms, 600 k-points, spin-polarised): 38 s on 4 vCPUs (Intel Xeon)"}, {"method": "r²SCAN+D4", "program": "our DFT code", "qualified_as": {"net spin moment": "in its own antiferromagnetic order"}, "values": {"magnetic order": "antiferromagnetic", "net spin moment": 0.0, "spin moment of Mn": 3.88}, "vCPU_hours": 0.72, "longest_run": "Our DFT code, r²SCAN+D4 single point (8 atoms, 600 k-points, spin-polarised): 39 s on 4 vCPUs (Intel Xeon)"}, {"method": "r²SCAN+rVV10", "program": "our DFT code", "qualified_as": {"net spin moment": "in its own antiferromagnetic order"}, "values": {"magnetic order": "antiferromagnetic", "net spin moment": 0.0, "spin moment of Mn": 3.88}, "vCPU_hours": 0.74, "longest_run": "Our DFT code, r²SCAN+rVV10 single point (16 atoms, 128 k-points, spin-polarised, light settings): 35 s on 16 vCPUs (AMD EPYC)"}, {"method": "SCAN", "program": "VASP 6.6.1", "qualified_as": {"net spin moment": "in its own antiferromagnetic order"}, "values": {"magnetic order": "antiferromagnetic", "net spin moment": 0.0, "spin moment of Mn": 3.87}}], "functionals with a Hubbard U": [{"method": "PBE+U", "program": "our DFT code", "qualified_as": {"net spin moment": "in its own antiferromagnetic order"}, "values": {"magnetic order": "antiferromagnetic", "net spin moment": 0.0, "spin moment of Mn": 4.26}, "vCPU_hours": 0.32, "longest_run": "Our DFT code, PBE+U relaxation (8 atoms, 245 k-points, spin-polarised, 6 steps): 22 s on 4 vCPUs (AMD EPYC)"}, {"method": "PBEsol with its own U and V", "program": "our DFT code", "structure_from": "r²SCAN", "calculation": "linear response for U and V", "magnetic_order_of_its_ground_state": "antiferromagnetic", "values": {"spin moment of Mn": 4.23}, "vCPU_hours": 0.82, "longest_run": "Our DFT code, PBEsol+U+V self-consistent Hubbard parameters by DFPT with ground states and bands (8 atoms, 2×2×2 k-mesh, 9-point q-mesh, spin-polarised): 3.1 min on 16 vCPUs (Intel Xeon)"}, {"method": "r²SCAN with its own U and V", "program": "our DFT code", "structure_from": "r²SCAN", "calculation": "linear response for U and V in r²SCAN", "magnetic_order_of_its_ground_state": "antiferromagnetic", "values": {"spin moment of Mn": 4.31}, "vCPU_hours": 0.85, "longest_run": "Our DFT code, r²SCAN+U+V self-consistent Hubbard parameters by finite-difference linear response in the cell and a supercell, with ground states and bands (64 atoms, 1 k-point, spin-polarised): 96 s on 32 vCPUs (AMD EPYC)"}], "hybrid functionals": [{"method": "B3LYP", "program": "our DFT code", "qualified_as": {"net spin moment": "in its own antiferromagnetic order"}, "values": {"magnetic order": "antiferromagnetic", "net spin moment": 0.0, "spin moment of Mn": 4.16}, "vCPU_hours": 2.3, "longest_run": "Our DFT code, B3LYP single point (8 atoms, 32 k-points, spin-polarised): 1.9 min on 16 vCPUs (AMD EPYC)"}, {"method": "HSE06", "program": "our DFT code", "qualified_as": {"net spin moment": "in its own antiferromagnetic order"}, "values": {"magnetic order": "antiferromagnetic", "net spin moment": 0.0, "spin moment of Mn": 4.21}, "vCPU_hours": 2.6, "longest_run": "Our DFT code, HSE06 single point with band energies (8 atoms, 75 k-points, bands at 5 k-points, spin-polarised): 1.9 min on 16 vCPUs (Intel Xeon)"}, {"method": "HSE06+D3", "program": "our DFT code", "qualified_as": {"net spin moment": "in its own antiferromagnetic order"}, "caution": "Some of these results are doubtful; see the notes after them.", "values": {"magnetic order": "antiferromagnetic", "net spin moment": 0.0, "spin moment of Mn": 4.12}, "vCPU_hours": 2.4, "longest_run": "Our DFT code, HSE06 single point with band energies (8 atoms, 75 k-points, bands at 4 k-points, spin-polarised): 93 s on 16 vCPUs (Intel Xeon)"}, {"method": "HSEsol", "program": "our DFT code", "qualified_as": {"net spin moment": "in its own antiferromagnetic order"}, "values": {"magnetic order": "antiferromagnetic", "net spin moment": 0.0, "spin moment of Mn": 4.14}, "vCPU_hours": 4.3, "longest_run": "Our DFT code, HSEsol relaxation (8 atoms, 32 k-points, spin-polarised, 4 steps): 4.5 min on 16 vCPUs (Intel Xeon)"}, {"method": "PBE0", "program": "our DFT code", "qualified_as": {"net spin moment": "in its own antiferromagnetic order"}, "values": {"magnetic order": "antiferromagnetic", "net spin moment": 0.0, "spin moment of Mn": 4.21}, "vCPU_hours": 2.2, "longest_run": "Our DFT code, PBE0 relaxation (8 atoms, 32 k-points, spin-polarised, 5 steps): 81 s on 16 vCPUs (Intel Xeon)"}, {"method": "r²SCAN0", "program": "our DFT code", "qualified_as": {"net spin moment": "in its own antiferromagnetic order"}, "values": {"magnetic order": "antiferromagnetic", "net spin moment": 0.0, "spin moment of Mn": 4.3}, "vCPU_hours": 3.3, "longest_run": "Our DFT code, r²SCAN0 relaxation (8 atoms, 32 k-points, spin-polarised, 5 steps): 2.2 min on 16 vCPUs (AMD EPYC)"}, {"method": "r²SCANh", "program": "our DFT code", "qualified_as": {"net spin moment": "in its own antiferromagnetic order"}, "values": {"magnetic order": "antiferromagnetic", "net spin moment": 0.0, "spin moment of Mn": 4.12}, "vCPU_hours": 1.9, "longest_run": "Our DFT code, r²SCANh single point (8 atoms, 32 k-points, spin-polarised): 65 s on 16 vCPUs (Intel Xeon)"}]}, "without_a_value": [{"methods": ["r²SCAN-L in VASP"], "why": "Our set-up doesn't run it."}], "notes_on_the_results": {"notes_on_several_methods": [{"methods": ["PBE+D3", "revPBE+D3", "r²SCAN+D3", "HSE06+D3"], "note": "D3's coefficients change steeply with this crystal's size, which may have given it a false cell, energy, modulus or magnetic order."}]}}